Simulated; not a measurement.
{"formula": "KLiSO4", "space_group": "P31c", "property": "band gap", "method": {"name": "HSE06, without phonons or spin–orbit coupling, but for the values that name the coupling", "program": "dft"}, "values": {"band_gap_eV": 7.27, "gap_type": "direct", "valence_top_at": "Γ", "conduction_bottom_at": "Γ", "least_direct_gap_eV": 7.27, "band_gap_with_spin_orbit_eV": 7.26}, "structure": {"cell": {"a": 5.11, "c": 8.706}, "sites": [["K", "2a", 0, 0, 0], ["Li", "2b", "1/3", "2/3", 0.1872], ["S", "2b", "1/3", "2/3", 0.7984], ["O", "2b", "1/3", "2/3", 0.9685], ["O", "6c", 0.0575, 0.3945, 0.7432]], "relaxed_in": "r²SCAN", "starting_structure": "a calculated one from the Materials Project"}, "ground_state": {"method": "r²SCAN", "program": "dft", "energy_above_hull_meV_per_atom": 0, "band_gap_eV": 6.11, "magnetic_order": "none"}, "notes_on_the_results": {"notes": ["The gap with spin–orbit coupling is HSE06's, less the 0.01 eV that the coupling takes from the gap in r²SCAN on this structure."], "on_the_method": {"known_error": "In our tests on 19 crystals other than halides to which it gave over 6 eV, HSE06 missed the measured gap, mostly an edge of absorption, by 0.65 eV on average, and was usually too narrow."}}, "run_times": {"this_property": ["HSE06 single point with band energies (14 atoms, 48 k-points, bands at 2 k-points): 31 s on 16 vCPUs (AMD EPYC).", "r²SCAN+SOC single point with band energies (14 atoms, 48 k-points, with a search for the band edges over many further k-points): 33 s on 16 vCPUs (AMD EPYC).", "Together these used 17 vCPU-minutes.", "Of these, the runs added for a study of the band edges with spin–orbit coupling (methods run: r²SCAN+SOC) used 8.8 vCPU-minutes.", "A calculation may also rest on runs that weren't added for it."]}}